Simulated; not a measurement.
{"formula": "LaMnC2", "space_group": "Cc", "property": "magnetocrystalline anisotropy and orbital moments", "method": {"name": "r²SCAN with spin–orbit coupling, in the projected form, by second variation, summed by tetrahedra, without the spins' canting", "program": "dft", "known_error": "On 20 ferromagnetic metals in our tests, given their measured structures and orders, it had the measured easy direction for 16 and the anisotropy constant within a factor of two for 10, but another order can reverse its sign. r²SCAN has no unique form for spins that can tilt. On 60 random magnets with small cells, in the DFT code but with smearing, older PAW data and coarser k-meshes, the spin–orbit part in its multicollinear form, which we trust less, differed from the projected form's by a median of 21%, and had the other sign for 6."}, "notes": ["The anisotropy field is 2K/M, the magnetic hardness is √(K/μ₀M²), and the bound on the energy product is for a coercivity as large as that field.", "The anisotropy is for 0 K, and includes the dipolar energy. We haven't tested the orbital moments against measurements.", "An element's sites are numbered as they come in the structure.", "The remaining notes are on the crystal's structure and ground state.", "r²SCAN can give a metal moments that are too large, or that the real one lacks, and can choose the wrong order."], "values": {"anisotropy_constant_MJ_per_m3": 0.24, "anisotropy_energy_meV_per_magnetic_atom": 0.088, "easy_axis": "[2 0 −1]", "hard_axis": "b", "direction_is_clear_of_the_k_point_error": true, "anisotropy_field_T": 1.3, "magnetic_hardness_parameter": 1.19, "bound_on_the_energy_product_kJ_per_m3": 43, "spin_magnetisation_T": 0.46, "orbital_moments_μB": {"spins along [2 0 −1]": {"La": -0.009, "Mn": 0.009}, "spins along [1 0 0.95]": {"La": -0.006, "Mn": 0.008}}}, "structure": {"cell": {"a": 5.571, "b": 5.577, "c": 7.612, "beta": 101.42}, "sites": [["La", "4a", 0, 0.0657, 0], ["Mn", "4a", 0.0485, 0.4339, 0.701], ["C", "4a", 0.3204, 0.1868, 0.7819], ["C", "4a", 0.4682, 0.0814, 0.9329]], "relaxed_in": "r²SCAN", "starting_structure": "a calculated one from the Open Quantum Materials Database"}, "ground_state": {"method": "r²SCAN", "program": "dft", "energy_above_hull_meV_per_atom": 13, "magnetic_order": "ferromagnetic"}, "notes_on_the_results": {"notes": ["Spin–orbit coupling is added to the collinear state by second variation. In r²SCAN the spin moments within atomic spheres are La −0.11, Mn 2.59, C1 −0.07, C2 −0.08 μB.", "The easiest direction is [2 0 −1]. Spins along [1 0 0.95] cost 0.088 meV per magnetic atom more, and along b, the hardest, 0.212. The barrier between the first two is K = 0.243 MJ/m³, to within about 0.029 from the k-points and how they are summed.", "In meV per magnetic atom, the energy along [1 0 0.95] less that along [2 0 −1] is made of +0.085 from spin–orbit coupling in second variation with smearing, −0.003 from removing the smearing and +0.006 from the dipolar fields between the atoms (without a sample's shape). Half the change in each element's spin–orbit energy is La −0.011, Mn +0.097, C −0.001. That splits what two elements cause together equally between them, and would add up to the first part if second order were exact.", "Orbital moments are means over a site's atoms, projected on orthogonalised (Löwdin) atomic orbitals, in second variation, and positive where parallel to the atom's spin.", "The dipolar part is summed over the spin density of the run without spin–orbit coupling. It leaves out each atom's field on itself, taking an atom to be all the points that lie nearest to it. With touching spheres as the atoms, it would be +0.009 meV per magnetic atom, in place of +0.006.", "In its projected form, r²SCAN sees the spin density only along the direction that is being tested, so a tilt of the spins away from that direction has no exchange field. Symmetry lets the spins cant when they lie along some of these directions. The projected form leaves out the energy of that canting, which can exceed the whole anisotropy, and reverse its sign.", "The finest k-mesh has 10,368 points. The directions' energies are summed on it by tetrahedra, which have no smearing but converge more slowly with the k-mesh. The density, the spin and orbital moments and the elements' shares have a Gaussian smearing of 0.1 eV. The PAW data and the cutoff, of 528 eV, are the defaults of the DFT code.", "The remaining notes are on the crystal's structure and ground state.", "Another structure of this formula, one built by analogy with a form of LaNiC₂, in space group Amm2, lies 9 meV per atom below the crystal."]}, "run_times": {"this_property": ["r²SCAN single point (8 atoms, 384 k-points, spin-polarised): 51 s on 4 vCPUs (Intel Xeon).", "NumPy and SciPy, dipolar sum over the spin density: 4 s on 4 vCPUs (Intel Xeon).", "r²SCAN single point with force-theorem magnetic anisotropy, continued from the converged state, 2 runs (8 atoms, 384 k-points, spin-polarised): 10 min (3,072-point k-mesh for the non-self-consistent bands) and 31 min (10,368-point k-mesh for the non-self-consistent bands) on 4 vCPUs (Intel Xeon).", "Together these used 2.8 vCPU-hours."]}}